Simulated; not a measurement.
{"reaction": "TiCp(OMe)3 + NH3 → TiCp(NH2)(OMe)2 + MeOH", "what": "Exchange of OMe in (cyclopentadienyl)trimethoxotitanium with NH3, in the gas", "ligands": {"Cp": "cyclopentadienyl", "OMe": "methoxo", "NH2": "amido"}, "about": "Each species is calculated as one uncharged molecule in vacuum, in its lowest form found, whatever its form in a real solid, liquid or vapour. Molecules are chosen to fill series, and some have never been made.", "series": ["Exchange of OMe in Ti(OMe)3Z with NH3, in the gas", "Exchange of OMe in TiCp(OMe)3 with a co-reactant, in the gas"], "method": {"program": "The DFT code, in Gaussian basis sets, with all electrons and scalar relativity (X2C).", "structures": "Shapes, conformers and spins were searched with the learned potential OrbMol-v2. The lowest few of each spin were then relaxed in PBE0-D3(BJ), which also gave the harmonic vibrations. That used x2c-TZVPPall on C and H, and the energies' basis on other atoms.", "energies": "Single points on those structures, each with a search for lower electronic states, in x2c-TZVPPall (quadruple zeta from K on) with added diffuse functions, and with no counterpoise correction. Open shells are unrestricted, and so is a singlet where that lowers it. Each species has the spin that is lowest in ωB97M-V, which is the main method. ωB97M(2) is a double hybrid.", "CCSD(T)": "On restricted Hartree–Fock orbitals, in x2c-TZVPPall, plus MP2's change on going to x2c-QZVPPall with added diffuse functions. Hf to Hg instead have cc-pwCVTZ-PP and cc-pwCVQZ-PP, with core potentials. The valence is correlated, with any shells just under it, and the rest is frozen. It isn't extrapolated to a complete basis.", "thermal_terms": "An ideal gas at 1 bar, of rigid rotors with PBE0-D3(BJ)'s unscaled harmonic vibrations. The entropy of modes under about 100 cm⁻¹ is damped by Grimme's formula. Only one conformer counts, so entropies and free energies of floppy molecules are rough. All the methods share these terms, and the spin–orbit shift.", "charges_and_bond_orders": "Intrinsic charges and spin populations come from the DFT code's own form of intrinsic atomic orbitals, and bond orders are Wiberg–Mayer indices in similar orbitals.", "spin_orbit_coupling": "Only degenerate radicals' first-order lowering is counted, from their PBE0 orbitals, or for a free atom from the DFT code's built-in PBE atom."}, "check_against_measurements": "This reaction counts as unchecked, as the check had too few cases like it. On 30 measured exchange enthalpies (nearly all the mean, per ligand, of replacing all of a centre's halides, methyls or hydrides with HF or water), ωB97M-V is off by a mean of 5 kJ/mol (11%), and passes the marks that were set beforehand.", "check_of_the_search": "Of 139 random reactions that were searched again, with 2.5 times the effort and other random starts, 0 of 263 species and 2 of 32 saddles came out over 4 kJ/mol lower. The largest fall in a barrier was 41 kJ/mol (13%). The reaction enthalpies moved by a mean of 0.1 kJ/mol (0.04%). That leaves out 1 whose repeat hadn't ended.", "products_less_reactants": {"enthalpy_at_298_K_kJ_per_mol": {"ωB97M-V": 61.1, "PBE0-D3(BJ)": 62.0, "r²SCAN-D4": 68.3, "ωB97M(2)": 63.9, "CCSD(T)": 61.8}, "agreement": "The 5 values agree on its sign. They span 7 kJ/mol, or 12% of ωB97M-V's.", "its_parts_kJ_per_mol": {"ωB97M-V electronic energy": 62.2, "spin–orbit shift": 0.0, "PBE0-D3(BJ) zero-point energy": 1.4, "heating to 298 K": -2.6}, "PBE0-D3(BJ)_entropy_at_298_K_J_per_mol_K": 13, "ωB97M-V_Gibbs_energy_at_1_bar_kJ_per_mol": {"298 K": 57, "500 K": 52, "700 K": 47}, "D3(BJ)_dispersion's_part_of_PBE0's_value_kJ_per_mol": 2.6}, "barrier": {"path": "One step, in the reactant's spin, in which one molecule of the co-reactant binds to the centre, and passes a hydrogen to the leaving ligand's donor atom. No other mechanism was searched, and one may be faster. Any complex of the two reactants isn't calculated here. Where a Lewis acid meets a base such as NH3 or H2O, the barrier from their complex can be higher by 100 kJ/mol or more.", "search": "It's the lowest found in 40 tries with the learned potential OrbMol-v2, refined in PBE0-D3(BJ). Only the potential's own saddle, which lies close by, was followed downhill to both sides.", "check_against_measurements": "This kind of step is unchecked, as the check had no such case. A check on 9 measured activation energies (of β-hydride elimination from alkyls of B, Al and Ga, and of the decay of SiH4, Si2H6 and GeH4) missed its marks, as only 5 gave a saddle in PBE0. With ωB97M-V added for such saddles, 9 of the same cases give one, and ωB97M-V is off by a mean of 10 kJ/mol (6.3%), and most on Si2H6, whose saddle lies under its products. Its changes between like molecules are 83% off, and too few are clear for a verdict.", "from_the_separate_reactants_to_the_saddle_without_tunnelling": {"enthalpy_at_298_K_kJ_per_mol": {"ωB97M-V": 65.8, "PBE0-D3(BJ)": 62.3, "r²SCAN-D4": 58.5, "ωB97M(2)": 65.6, "CCSD(T)": 62.8}, "agreement": "The 5 values agree on its sign. They span 7 kJ/mol, or 11% of ωB97M-V's.", "its_parts_kJ_per_mol": {"ωB97M-V electronic energy": 73.3, "spin–orbit shift": 0.0, "PBE0-D3(BJ) zero-point energy": -1.0, "heating to 298 K": -6.6}, "PBE0-D3(BJ)_entropy_at_298_K_J_per_mol_K": -176, "ωB97M-V_Gibbs_energy_at_1_bar_kJ_per_mol": {"298 K": 118, "500 K": 152, "700 K": 184}, "D3(BJ)_dispersion's_part_of_PBE0's_value_kJ_per_mol": -15.0}, "saddle_in_PBE0-D3(BJ)": {"imaginary_wavenumber_cm⁻¹": 804, "breaking": [{"bond": "N–H", "length_Å": 1.332, "order": 0.41}, {"bond": "Ti–O", "length_Å": 2.185, "order": 0.33}], "forming": [{"bond": "O–H", "length_Å": 1.144, "order": 0.45}, {"bond": "Ti–N", "length_Å": 2.136, "order": 0.53}], "moving_hydrogen's_intrinsic_charge_e": 0.34, "centre's_intrinsic_charge_e": 1.45, "atoms_Å": "Ti 0.000 0.000 0.000; C -1.981 -0.763 -1.146; C -2.263 0.466 -0.521; C -2.161 0.282 0.874; C -1.819 -1.064 1.109; C -1.702 -1.706 -0.137; H -1.935 -0.937 -2.210; H -2.470 1.399 -1.021; H -2.287 1.045 1.626; H -1.603 -1.507 2.067; H -1.401 -2.732 -0.287; C 0.120 1.393 -2.654; O 0.350 1.236 -1.298; H -0.953 1.422 -2.886; H 0.562 0.570 -3.231; H 0.565 2.331 -3.003; C 0.521 2.518 1.417; O 0.615 1.139 1.281; H -0.447 2.813 1.843; H 0.633 3.013 0.445; H 1.307 2.877 2.089; C 2.078 -1.169 2.134; O 1.058 -1.471 1.221; H 2.940 -0.698 1.645; H 1.708 -0.474 2.889; H 2.419 -2.085 2.629; N 1.162 -1.394 -1.127; H 1.383 -1.705 0.149; H 0.732 -2.098 -1.708; H 1.904 -0.959 -1.659"}}, "rates": {"method": "Transition-state theory for this one path, with no tunnelling or recrossing, for a free precursor molecule in 100 Pa of the co-reactant. It's capped where the step or its reverse would outrun the collisions of hard spheres 5 Å across. Where the two bind by over about 90 kJ/mol, most of the precursor can be held as their complex, and reacts more slowly than this. It's the forward rate alone, in the high-pressure limit, so a small molecule at a reactor's pressure can be far slower, and a surface far faster. The rates aren't checked against measurements, and an error of 10 kJ/mol changes one 8-fold at 300 °C. The methods share their entropies, whose error can be tenfold too, and isn't in the spread.", "200 °C": {"log10_of_the_rate_per_s": {"ωB97M-V": -6.3, "PBE0-D3(BJ)": -5.9, "r²SCAN-D4": -5.5, "ωB97M(2)": -6.3, "CCSD(T)": -6.0}, "spread_across_methods_in_powers_of_ten": 0.8, "in_ωB97M-V": {"set_by": "the saddle", "ΔH_kJ_per_mol": 66, "log10_of_the_prefactor_of_exp(−ΔH/RT)_per_s": 1.0}}, "300 °C": {"log10_of_the_rate_per_s": {"ωB97M-V": -4.8, "PBE0-D3(BJ)": -4.5, "r²SCAN-D4": -4.2, "ωB97M(2)": -4.8, "CCSD(T)": -4.6}, "spread_across_methods_in_powers_of_ten": 0.7, "in_ωB97M-V": {"set_by": "the saddle", "ΔH_kJ_per_mol": 67, "log10_of_the_prefactor_of_exp(−ΔH/RT)_per_s": 1.3}}, "400 °C": {"log10_of_the_rate_per_s": {"ωB97M-V": -3.8, "PBE0-D3(BJ)": -3.5, "r²SCAN-D4": -3.2, "ωB97M(2)": -3.8, "CCSD(T)": -3.6}, "spread_across_methods_in_powers_of_ten": 0.6, "in_ωB97M-V": {"set_by": "the saddle", "ΔH_kJ_per_mol": 68, "log10_of_the_prefactor_of_exp(−ΔH/RT)_per_s": 1.5}}}, "species": [{"species": "TiCp(OMe)3", "name": "(cyclopentadienyl)trimethoxotitanium", "formula": "C8H14O3Ti", "spin": "singlet", "starts_relaxed": {"by the learned potential": 32, "by DFT, until clearly higher": 3}, "in_PBE0-D3(BJ)": {"bonds_to_the_centre": [{"ligand": "Cp", "count": 1, "binds": "by 5 of its 5 possible donor atoms", "distances_Å": {"Ti–C": [2.373, 2.377, 2.378, 2.394, 2.395]}, "sum_of_those_bonds'_orders": 1.08, "ligand's_intrinsic_charge_e": -0.35}, {"ligand": "OMe", "count": 2, "distances_Å": {"Ti–O": 1.797}, "bond_order": 0.99, "relaxed_force_constant_N_per_m": 343, "ligand's_intrinsic_charge_e": -0.34}, {"ligand": "OMe", "count": 1, "distances_Å": {"Ti–O": 1.812}, "bond_order": 0.95, "relaxed_force_constant_N_per_m": 296, "ligand's_intrinsic_charge_e": -0.37}], "angles_degrees": {"Cp–Ti–O": [114, 115], "O–Ti–O": [103, 104, 106]}, "centre's_charge_e": {"intrinsic": 1.43, "Bader": 2.19}, "dipole_moment_D": 1.84, "highest_filled_level_eV": -6.84, "orbital_gap_eV": 6.23, "zero_point_energy_kJ_per_mol": 551.2, "entropy_at_298_K_J_per_mol_K": 526, "strongest_harmonic_infrared_bands_[cm⁻¹,km/mol]": [[828, 175], [1164, 228], [1189, 263], [1200, 642], [2984, 276]], "atoms_Å": "Ti 0.000 0.000 0.000; C -1.685 -0.288 1.652; C -1.813 -1.350 0.737; C -2.171 -0.810 -0.513; C -2.291 0.590 -0.363; C -1.992 0.911 0.969; H -1.383 -0.371 2.685; H -1.613 -2.390 0.940; H -2.302 -1.366 -1.429; H -2.526 1.293 -1.147; H -1.959 1.905 1.388; C -0.161 0.617 -3.009; O 0.304 0.386 -1.728; H 0.024 1.656 -3.305; H -1.239 0.426 -3.092; H 0.353 -0.037 -3.722; C 0.858 2.223 1.946; O 0.867 1.266 0.948; H 0.134 1.983 2.735; H 0.606 3.210 1.541; H 1.848 2.292 2.409; C 1.429 -2.254 1.358; O 1.006 -1.479 0.290; H 2.120 -3.027 1.005; H 1.951 -1.648 2.109; H 0.588 -2.756 1.855"}}, {"species": "NH3", "name": "ammonia", "formula": "H3N", "smiles": "N", "spin": "singlet"}, {"species": "TiCp(NH2)(OMe)2", "name": "amido(cyclopentadienyl)dimethoxotitanium", "formula": "C7H13NO2Ti", "spin": "singlet", "starts_relaxed": {"by the learned potential": 32, "by DFT, until clearly higher": 3}, "in_PBE0-D3(BJ)": {"bonds_to_the_centre": [{"ligand": "Cp", "count": 1, "binds": "by 5 of its 5 possible donor atoms", "distances_Å": {"Ti–C": [2.354, 2.364, 2.385, 2.394, 2.402]}, "sum_of_those_bonds'_orders": 1.1, "ligand's_intrinsic_charge_e": -0.34}, {"ligand": "NH2", "count": 1, "distances_Å": {"Ti–N": 1.91}, "bond_order": 1.01, "relaxed_force_constant_N_per_m": 300, "ligand's_intrinsic_charge_e": -0.34}, {"ligand": "OMe", "count": 1, "distances_Å": {"Ti–O": 1.811}, "bond_order": 0.96, "relaxed_force_constant_N_per_m": 305, "ligand's_intrinsic_charge_e": -0.37}, {"ligand": "OMe", "count": 1, "distances_Å": {"Ti–O": 1.796}, "bond_order": 1.0, "relaxed_force_constant_N_per_m": 333, "ligand's_intrinsic_charge_e": -0.34}], "angles_degrees": {"Cp–Ti–N": [110], "Cp–Ti–O": [117, 118], "N–Ti–O": [102, 106], "O–Ti–O": [102]}, "centre's_charge_e": {"intrinsic": 1.4, "Bader": 2.15}, "dipole_moment_D": 1.3, "highest_filled_level_eV": -6.5, "orbital_gap_eV": 5.8, "zero_point_energy_kJ_per_mol": 508.0, "entropy_at_298_K_J_per_mol_K": 493, "strongest_harmonic_infrared_bands_[cm⁻¹,km/mol]": [[826, 169], [1164, 226], [1188, 343], [1217, 247], [2986, 227]], "atoms_Å": "Ti 0.000 0.000 0.000; C 0.260 1.375 -1.931; C 0.346 2.234 -0.811; C -0.892 2.216 -0.149; C -1.744 1.334 -0.847; C -1.035 0.829 -1.957; H 1.058 1.153 -2.622; H 1.219 2.786 -0.500; H -1.131 2.741 0.763; H -2.751 1.067 -0.564; H -1.406 0.106 -2.667; N 1.893 0.067 0.245; H 2.588 0.712 -0.090; H 2.327 -0.619 0.849; C 0.219 -2.400 -1.762; O -0.237 -1.661 -0.681; H -0.084 -3.447 -1.652; H 1.313 -2.361 -1.834; H -0.194 -2.029 -2.709; C -1.345 0.396 2.737; O -0.716 -0.162 1.638; H -2.095 1.139 2.437; H -0.621 0.889 3.395; H -1.855 -0.383 3.313"}}, {"species": "MeOH", "name": "methanol", "formula": "CH4O", "smiles": "CO", "spin": "singlet"}], "run_times": ["search over shapes, conformers and spins, with the learned potential OrbMol-v2, 4 runs (4 to 26 atoms): 11 to 270 s each on 4 vCPUs (AMD EPYC).", "PBE0-D3(BJ) relaxations and vibrations, in the DFT code (26 atoms): 368 s on 16 vCPUs (AMD EPYC).", "single points in four functionals, with PBE0's charges and bond orders, in the DFT code, 2 runs (26 to 30 atoms): 86 to 211 s each on 16 vCPUs (AMD EPYC).", "PBE0-D3(BJ) relaxations and vibrations, in the DFT code, 2 runs (4 to 6 atoms): 7 to 16 s each on 4 vCPUs (AMD EPYC).", "single points in four functionals, with PBE0's charges and bond orders, in the DFT code, 2 runs (4 to 6 atoms): 15 to 20 s each on 4 vCPUs (AMD EPYC).", "PBE0-D3(BJ) relaxations and vibrations, in the DFT code (24 atoms): 593 s on 8 vCPUs (AMD EPYC).", "single points in four functionals, with PBE0's charges and bond orders, in the DFT code (24 atoms): 217 s on 8 vCPUs (AMD EPYC).", "CCSD(T) in a triple-zeta basis, and MP2 in a quadruple-zeta one, in the DFT code, 2 runs (24 to 26 atoms): 32 to 46 s each on one H200.", "CCSD(T) in a triple-zeta basis, and MP2 in a quadruple-zeta one, in the DFT code, 2 runs (4 to 6 atoms): 3 to 5 s each on 4 vCPUs (AMD EPYC).", "search for the saddle point, with the learned potential OrbMol-v2 (30 atoms): 1,489 s on 4 vCPUs (AMD EPYC).", "PBE0-D3(BJ) saddle search and vibrations, in the DFT code (30 atoms): 239 s on 16 vCPUs (AMD EPYC).", "CCSD(T) in a triple-zeta basis, and MP2 in a quadruple-zeta one, in the DFT code (30 atoms): 81 s on one H100."]}